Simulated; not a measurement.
{"formula": "KNa2BN2", "space_group": "I4/mmm", "property": "Seebeck coefficient against doping and temperature", "of": {"carriers": "electrons"}, "method": {"name": "Boltzmann equation at a constant relaxation time, on HSE06's bands with spin–orbit coupling, as our own script fitted them to its levels and r²SCAN's", "program": "The DFT code and BoltzTraP2 26.3.1", "known_error": "In our only tests with gaps over 1 eV in r²SCAN, on three oxides and TiCoSb, whose gaps reach 2.2 eV, it fell short of all 14 measured coefficients, typically by a third."}, "notes": ["BoltzTraP2 interpolated the bands from 161 k-points that symmetry leaves distinct, and misses further points near the edges by about 1 meV.", "Each mass is that of one parabolic band with as many electrons and the same conductivity or Seebeck coefficient.", "The values without an axis are for grains of all orientations side by side.", "While one sign of carrier conducts, the coefficient depends on how the relaxation time changes with energy, and not on its length. The second set of values has scattering in proportion to the density of states, which in doped crystals missed measurements by more, nearly always falling short, and sometimes had the wrong sign.", "The highest power factor is sought among the dopings of 10¹⁷ to 10²¹ per cm³ that give the coefficient the carriers' own sign, and leave the Fermi level within 0.5 eV of the gap.", "Doping only moves the Fermi level in the static crystal's bands, which is crude at 10²¹ per cm³. Phonon drag and polarons are left out, and whether the crystal can be so doped or so heated isn't calculated.", "The remaining notes are on the crystal's structure and ground state.", "The gap in r²SCAN is typically 20 to 30% too narrow, by our tests."], "caution": "Some of these results are doubtful; see the notes after them.", "values": {"net_doping_per_cm3": [1e+18, 1e+19, 1e+20, 1e+21], "seebeck_coefficient_microvolt_per_K": {"300 K": [-389, -200, -62, null], "600 K": [-479, -284, -114, null], "900 K": [-533, -336, -154, null]}, "seebeck_coefficient_with_scattering_by_density_of_states_microvolt_per_K": {"300 K": [-340, -158, -39, null], "600 K": [-431, -238, -78, null], "900 K": [-483, -287, -112, null]}, "seebeck_coefficient_by_axis_microvolt_per_K": {"a": {"300 K": [-389, -200, -62, null], "600 K": [-479, -284, -114, null], "900 K": [-533, -336, -155, null]}, "c": {"300 K": [-390, -200, -61, null], "600 K": [-479, -284, -113, null], "900 K": [-532, -336, -154, null]}}, "conductivity_over_relaxation_time_1e18_per_ohm_m_s": {"300 K": [0.064, 0.63, 6.1, null], "600 K": [0.062, 0.62, 6.0, null], "900 K": [0.06, 0.6, 5.8, null]}, "conductivity_over_relaxation_time_by_axis_1e18_per_ohm_m_s": {"a": {"300 K": [0.072, 0.71, 6.8, null], "600 K": [0.07, 0.7, 6.7, null], "900 K": [0.068, 0.68, 6.6, null]}, "c": {"300 K": [0.047, 0.47, 4.5, null], "600 K": [0.046, 0.46, 4.5, null], "900 K": [0.045, 0.45, 4.4, null]}}, "fermi_level_above_the_conduction_band_bottom_eV": {"300 K": [-0.05, 0.02, 0.17, null], "600 K": [-0.16, -0.03, 0.16, null], "900 K": [-0.29, -0.1, 0.13, null]}, "conductivity_mass_in_electron_masses": {"300 K": [0.44, 0.45, 0.46, null], "600 K": [0.45, 0.46, 0.47, null], "900 K": [0.47, 0.47, 0.48, null]}, "seebeck_mass_in_electron_masses": {"300 K": [0.44, 0.44, 0.45, null], "600 K": [0.45, 0.45, 0.45, null], "900 K": [0.45, 0.45, 0.46, null]}, "highest_power_factor_over_relaxation_time_1e10_W_per_m_K2_s": {"300 K": 2.8, "600 K": 7.8, "900 K": 14}, "doping_at_that_power_factor_per_cm3": {"300 K": 3e+19, "600 K": 7e+19, "900 K": 1e+20}, "seebeck_coefficient_at_that_power_factor_microvolt_per_K": {"300 K": -129, "600 K": -133, "900 K": -134}, "gap_of_these_bands_eV": 3.09}, "structure": {"cell": {"a": 4.206, "c": 10.272}, "sites": [["K", "2a", 0, 0, 0], ["Na", "4d", 0, 0.5, 0.25], ["B", "2b", 0, 0, 0.5], ["N", "4e", 0, 0, 0.3691]], "relaxed_in": "r²SCAN", "starting_structure": "a calculated one from the Materials Project"}, "ground_state": {"method": "r²SCAN", "program": "dft", "energy_above_hull_meV_per_atom": 0, "magnetic_order": "none"}, "notes_on_the_results": {"notes": ["The bands are r²SCAN's, corrected by a fit to HSE06's own levels at 60 k-points. Near the edges the fit misses a point that is left out of it by about 1 meV, on average.", "The bands have a gap of 3.09 eV, against a gap of 2.46 eV in r²SCAN with spin–orbit coupling.", "Within 0.3 eV of their bottom, the conduction bands have minima at Γ (one valley).", "A null Seebeck coefficient at one doping is where the Fermi level would lie over 0.5 eV beyond the gap, which wasn't calculated."]}, "run_times": {"this_property": ["r²SCAN+SOC single point with band energies, 3 runs (6 atoms, 128 k-points): from 12 s (bands at 20 k-points) to 19 s (bands at 48 k-points) on 4 vCPUs (Intel Xeon), summing to 44 s.", "r²SCAN+SOC single point with band energies (6 atoms, 128 k-points, bands at 133 k-points): 11 s on 16 vCPUs (Intel Xeon).", "Gaussian-process model of a hybrid's correction to the bands, 3 runs: 1 to 2 s each on 4 vCPUs (AMD EPYC), summing to 4 s.", "HSE06+SOC single point with band energies, 2 runs (6 atoms, 75 k-points, light settings): 22 s (bands at 20 k-points) and 25 s (bands at 28 k-points) on 16 vCPUs (Intel Xeon).", "BoltzTraP2, band interpolation and Boltzmann transport (6 atoms, 3 bands, 161 irreducible k-points): 4 s on 4 vCPUs (AMD EPYC).", "BoltzTraP2, band interpolation and search for valleys (6 atoms, 3 bands, 161 irreducible k-points): 2 s on 4 vCPUs (AMD EPYC).", "Together these used 19 vCPU-minutes."]}}